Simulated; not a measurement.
{"material": "Pd(111) on BeO(11−20) (wurtzite structure)", "family": "metal films on oxides and halides", "design": {"metal": "Pd(111)", "substrate": "BeO(11-20)"}, "interface": "Pd(111) on BeO(11−20) (wurtzite structure)", "metal_structure": "fcc", "model": "A clean film on a clean face, at 0 K. It is strained to a common cell with at least six of its atoms to a layer, and never to a smaller one or a multiple of that, even where the two lattices match, so it usually meets the face at many different sites. The work of adhesion is the work to part them, or twice the metal's surface energy if that is less. The contact angle follows from it by the Young–Dupré equation.", "method": "r²SCAN+rVV10 with PAW at 450 eV, in the DFT code. The learned potential PET-MAD searched for the face's reconstruction and the film's placing, and DFT relaxed the lowest that it found, with the ceramic's lower half held and the film's outer layers rigid. There is no dipole correction. Each material's crystal and surface energy, and an insulator's band edges, were calculated once beforehand, and aren't among this design's timed runs.", "check_against_measurements": {"summary": "The work of adhesion was compared with published wetting, mostly read at second hand (Harding 1970, Ogino 1973, Li 1992, Gladkikh 2015, and others). Nearly all is of liquid drops, whose works were divided by 0.78, the median ratio of the liquids' measured tensions to the calculated surface energies. On 46 pairs, changes were 0.73 J/m² off, against 0.84 for predicting none, but changes of substrate alone were no better than predicting none, and Fe, Co and Ni on silica came out about 1 J/m² too low. So the least change is supported only for a change of metal. A single contact angle, fitted to all pairs, does better, at 0.60. Pairs that reacted in the laboratory were left out, though some are allowed here, such as Ti on MgO. The angle was not scored, and the height and the barrier are unchecked. Three pairs that were found later, on Y₂O₃ and BaTiO₃, were missed by 0.4 to 0.6 J/m², and leave those figures nearly as they are. Only 16 of the listed crystals were compared, so the rest are unchecked, as are films of Sb, Bi and compounds.", "properties": {"work of adhesion": {"bar": "missed, with an error in a change of 0.73 J/m² where at most 0.45 was allowed, and 73% of signs right where 80% were needed", "least_change_taken_as_resolved": "0.8 J/m²"}}, "failed": {"a work of adhesion's change between two substrates": "an error in a change of 0.68 J/m², against a bar of 0.45 and 0.60 for predicting no change"}}, "work_of_adhesion_J_per_m2": 0.94, "work_to_part_J_per_m2": 0.94, "work_to_part_before_sides_relax_J_per_m2": 1.16, "work_to_part_by_PET_MAD_J_per_m2": 0.65, "given_back_as_sides_relax_J_per_m2": {"film": 0.04, "ceramic": 0.18}, "contact_angle_degrees": 120, "metal_surface_energy_J_per_m2": 1.89, "ceramic_surface_energy_mean_of_both_faces_J_per_m2": 1.84, "first_layer_above_highest_ceramic_atom_angstrom": 2.23, "first_layer_to_nearest_ceramic_atom": {"Pd–Be": {"least_angstrom": 2.45, "mean_angstrom": 2.64, "film_atoms": 6, "film_atoms_near_the_least": 4, "near_means_within_angstrom": 0.35}, "Pd–O": {"least_angstrom": 2.23, "mean_angstrom": 2.57, "film_atoms": 6, "film_atoms_near_the_least": 4, "near_means_within_angstrom": 0.35}}, "in_the_top_angstrom_of_a_cell_of_the_bare_face": "2 O and 2 Be", "area_angstrom2": 40.6, "film_principal_strains": [0.0569, -0.0237], "angle_as_laid_between_film_shortest_in_plane_bond_and_face_shortest_repeat_degrees": 0.0, "k_mesh": [6, 3, 1], "electron_barrier_with_HSE06_edges_eV": 5.62, "ceramic_HSE06_gap_on_its_mesh_eV": 9.63, "barrier_range_over_the_middle_atoms_eV": 0.26, "barrier_definition": "The bulk's HSE06 conduction edge, lined up on the electrostatic potential at the slab's middle atoms, less the slab's r²SCAN+rVV10 Fermi level. The range is the span of those atoms' line-ups. That span is between single sites of a thin, relaxed slab, and isn't the mean's error. In 173 test designs the innermost atoms alone moved the mean by at most about 0.25 eV.", "bulk_HSE06_and_r2SCAN_edges_seconds_on_16_CPUs": 11, "structure_relaxed_by_PET_MAD": {"cell_angstrom": [[-4.653, 0.0, 0.0], [0.0, -8.725, 0.0], [0.0, 0.0, 27.938]], "elements": ["Be", "Be", "O", "O", "Be", "Be", "O", "O", "Be", "Be", "Be", "Be", "O", "O", "O", "O", "Be", "Be", "O", "O", "Be", "Be", "O", "O", "Be", "Be", "Be", "Be", "O", "O", "O", "O", "Be", "Be", "Be", "Be", "O", "O", "O", "O", "Be", "Be", "O", "O", "Be", "Be", "O", "O", "Be", "Be", "Be", "Be", "O", "O", "O", "O", "Pd", "Pd", "Pd", "Pd", "Pd", "Pd", "Pd", "Pd", "Pd", "Pd", "Pd", "Pd", "Pd", "Pd", "Pd", "Pd", "Pd", "Pd", "Pd", "Pd", "Pd", "Pd", "Pd", "Pd"], "positions_angstrom": [[-1.718, -2.292, 5.68], [-1.718, -6.655, 5.68], [-1.571, -3.795, 5.5], [-1.571, -8.158, 5.5], [-2.934, -0.111, 5.682], [-2.934, -4.474, 5.682], [-3.082, -1.614, 5.502], [-3.082, -5.976, 5.502], [-0.76, -0.0, 6.768], [-0.76, -4.362, 6.768], [-3.893, -2.181, 6.768], [-3.893, -6.544, 6.768], [-0.779, -1.648, 6.8], [-0.779, -6.011, 6.8], [-3.874, -3.83, 6.801], [-3.874, -8.192, 6.801], [-1.554, -2.189, 8.177], [-1.554, -6.552, 8.177], [-1.545, -3.835, 8.163], [-1.545, -8.197, 8.163], [-3.098, -0.008, 8.178], [-3.098, -4.371, 8.178], [-3.108, -1.654, 8.164], [-3.108, -6.016, 8.164], [-0.776, -0.005, 9.509], [-0.776, -4.368, 9.509], [-3.878, -2.186, 9.509], [-3.878, -6.549, 9.509], [-0.776, -1.653, 9.509], [-0.776, -6.015, 9.509], [-3.878, -3.834, 9.509], [-3.878, -8.196, 9.509], [-3.098, -0.013, 10.831], [-3.101, -4.367, 10.838], [-1.555, -2.189, 10.841], [-1.556, -6.553, 10.832], [-3.106, -1.654, 10.862], [-3.107, -6.013, 10.861], [-1.55, -3.832, 10.862], [-1.547, -8.197, 10.863], [-3.891, -2.181, 12.23], [-3.898, -6.551, 12.206], [-3.885, -3.823, 12.225], [-3.88, -8.185, 12.213], [-0.755, -0.009, 12.219], [-0.767, -4.365, 12.217], [-0.775, -1.647, 12.231], [-0.774, -6.003, 12.214], [-2.981, -0.069, 13.382], [-3.014, -4.426, 13.421], [-1.663, -2.262, 13.422], [-1.657, -6.593, 13.397], [-3.076, -1.604, 13.503], [-3.091, -5.98, 13.494], [-1.579, -3.817, 13.514], [-1.571, -8.136, 13.494], [-5.838, -7.818, 15.69], [-3.524, -6.325, 15.672], [-5.836, -10.701, 15.865], [-3.528, -9.282, 15.78], [-5.83, -13.566, 15.671], [-3.529, -12.149, 15.803], [-2.87, -7.77, 17.951], [-5.191, -6.33, 17.885], [-2.866, -10.693, 18.039], [-5.192, -9.203, 18.009], [-2.856, -13.621, 17.978], [-5.186, -12.177, 18.019], [-4.517, -7.783, 20.191], [-2.191, -6.329, 20.191], [-4.517, -10.691, 20.191], [-2.191, -9.237, 20.191], [-4.517, -13.6, 20.191], [-2.191, -12.146, 20.191], [-6.069, -7.783, 22.438], [-3.742, -6.329, 22.438], [-6.069, -10.691, 22.438], [-3.742, -9.237, 22.438], [-6.069, -13.6, 22.438], [-3.742, -12.145, 22.438]]}, "structure_relaxed_by_DFT": {"cell_angstrom": [[-4.653, 0.0, 0.0], [0.0, -8.725, 0.0], [0.0, 0.0, 27.938]], "elements": ["Be", "Be", "O", "O", "Be", "Be", "O", "O", "Be", "Be", "Be", "Be", "O", "O", "O", "O", "Be", "Be", "O", "O", "Be", "Be", "O", "O", "Be", "Be", "Be", "Be", "O", "O", "O", "O", "Be", "Be", "Be", "Be", "O", "O", "O", "O", "Be", "Be", "O", "O", "Be", "Be", "O", "O", "Be", "Be", "Be", "Be", "O", "O", "O", "O", "Pd", "Pd", "Pd", "Pd", "Pd", "Pd", "Pd", "Pd", "Pd", "Pd", "Pd", "Pd", "Pd", "Pd", "Pd", "Pd", "Pd", "Pd", "Pd", "Pd", "Pd", "Pd", "Pd", "Pd"], "positions_angstrom": [[-1.718, -2.292, 5.68], [-1.718, -6.655, 5.68], [-1.571, -3.795, 5.5], [-1.571, -8.158, 5.5], [-2.934, -0.111, 5.682], [-2.934, -4.474, 5.682], [-3.082, -1.614, 5.502], [-3.082, -5.976, 5.502], [-0.76, 0.0, 6.768], [-0.76, -4.362, 6.768], [-3.893, -2.181, 6.768], [-3.893, -6.544, 6.768], [-0.779, -1.648, 6.8], [-0.779, -6.011, 6.8], [-3.874, -3.83, 6.801], [-3.874, -8.192, 6.801], [-1.554, -2.189, 8.177], [-1.554, -6.552, 8.177], [-1.545, -3.835, 8.163], [-1.545, -8.197, 8.163], [-3.098, -0.008, 8.178], [-3.098, -4.371, 8.178], [-3.108, -1.654, 8.164], [-3.108, -6.016, 8.164], [-0.776, -0.005, 9.509], [-0.776, -4.368, 9.509], [-3.878, -2.186, 9.509], [-3.878, -6.549, 9.509], [-0.776, -1.653, 9.509], [-0.776, -6.015, 9.509], [-3.878, -3.834, 9.509], [-3.878, -8.196, 9.509], [-3.097, -0.011, 10.842], [-3.099, -4.365, 10.85], [-1.553, -2.186, 10.852], [-1.555, -6.552, 10.842], [-3.106, -1.655, 10.849], [-3.106, -6.016, 10.852], [-1.548, -3.834, 10.851], [-1.545, -8.2, 10.854], [-3.887, -2.186, 12.231], [-3.896, -6.554, 12.211], [-3.883, -3.829, 12.217], [-3.878, -8.191, 12.208], [-0.752, -0.014, 12.225], [-0.764, -4.368, 12.218], [-0.768, -1.653, 12.224], [-0.771, -6.008, 12.204], [-2.99, -0.071, 13.4], [-3.026, -4.423, 13.444], [-1.64, -2.266, 13.449], [-1.644, -6.588, 13.411], [-3.057, -1.609, 13.469], [-3.084, -5.982, 13.473], [-1.581, -3.826, 13.484], [-1.575, -8.135, 13.471], [-5.807, -7.829, 15.652], [-3.487, -6.327, 15.642], [-5.818, -10.696, 15.836], [-3.511, -9.281, 15.749], [-5.801, -13.562, 15.627], [-3.514, -12.143, 15.765], [-2.872, -7.759, 17.906], [-5.192, -6.325, 17.842], [-2.881, -10.69, 17.994], [-5.2, -9.187, 17.971], [-2.859, -13.622, 17.931], [-5.2, -12.182, 17.976], [-4.538, -7.777, 20.131], [-2.211, -6.322, 20.131], [-4.538, -10.685, 20.131], [-2.211, -9.231, 20.131], [-4.538, -13.593, 20.131], [-2.211, -12.139, 20.131], [-6.089, -7.776, 22.378], [-3.762, -6.322, 22.378], [-6.089, -10.685, 22.378], [-3.762, -9.231, 22.378], [-6.089, -13.593, 22.378], [-3.762, -12.139, 22.378]]}, "run_times": ["search of a film's placings with PET-MAD (80 atoms): 44 s on 16 vCPUs (AMD EPYC).", "r²SCAN+rVV10 relaxation of a slab, 5 runs (24 to 80 atoms): 73 to 216 s each on 16 vCPUs (AMD EPYC, Intel Xeon).", "r²SCAN+rVV10 levels of a slab (80 atoms): 37 s on 16 vCPUs (AMD EPYC)."]}